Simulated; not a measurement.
{"material": "amorphous Zn₂₉In₂₇Ge₂₃Sn₂₁ oxide", "family": "amorphous oxide semiconductors", "design": {"base": "Sn", "second": "In", "second_percent": 27, "third": "Ge", "third_percent": 23, "fourth": "Zn", "fourth_percent": 29}, "nominal_atomic_percent": {"Ge": 8.93, "In": 10.49, "O": 61.17, "Sn": 8.16, "Zn": 11.26}, "method": "One cell of this glass, which learned potentials quenched from the melt and DFT then relaxed. One cell's values scatter about the glass's. Springs kept the hot anions from pairing. So fast a quench leaves more disorder than a real glass has, and the composition may really crystallise or unmix. VASP then calculated the cells in r²SCAN+rVV10 at one k-point, without spin. A cell counts as relaxed if no force is over 0.15 eV/Å. A learned potential proposes how the ions follow a strain or a field, and directions in which it slides are pinned. That can leave one cell's modulus a fifth too high. The moduli are Voigt's averages, an upper bound. Neighbours are counted within 1.32 times the cation's usual distance to its three nearest anions, and their means are over the cations. The mean bond length averages each kind of bond's median. The formation energy is from the elements' crystals and molecules, whose runs had their own cutoff and k-meshes, with no correction. The electrons' responses are plain r²SCAN's. ε∞ is from our DFT code, by perturbation theory on a 3×3×3 mesh, with the cells as VASP had relaxed them. The ions' part of κ is VASP's, with Born charges from a finite field at one k-point. The spectrum is VASP's, of independent electrons on a 3×3×3 mesh, with the empty bands raised by HSE06's shift. Tauc's line is fitted where α is 30,000 to 200,000 per cm, and no gap is given where it ends well below the cells' lowest transitions. The index is at 633 nm, from our DFT code's ε∞, with that spectrum's dispersion.", "check_against_measurements": {"summary": "Against measurements on dense films and bulk glasses of oxides and oxynitrides, this method's mean error, and its root-mean-square error in a change, were: density 1% low and 5% (45 cases); Young's modulus 18% low and 21% (29 cases); index 1% high and 3% (34 cases); dielectric constant κ 3% low and 37% (76 cases); Tauc gap 13% low and 23% (31 cases, and 1 with no value). Over amorphous materials of all sorts, they were 1% high and 2% for 50 bond lengths, and 1% high and 13% for 53 coordination numbers. No formation energy or thermal conductivity was compared. Those cases had ε∞ from VASP's finite field at one k-point, so the index and κ with our DFT code's ε∞ haven't been compared with measurements.", "properties": {"density": {"bar": "met", "least_change_taken_as_resolved": "12%"}, "Young's modulus": {"bar": "missed, with an error in a change of 21% (23% among films), against a bar of 11% and 64% for predicting no change", "least_change_taken_as_resolved": "26%"}, "refractive index": {"bar": "missed, with an error in a change of 4.1% among films, against a bar of 3.5% and 19% for predicting no change", "least_change_taken_as_resolved": "7%"}, "dielectric constant κ": {"bar": "missed, with an error in a change of 37% (45% among films), against a bar of 15% and 90% for predicting no change", "least_change_taken_as_resolved": "57%"}, "mean bond length": {"bar": "missed, with an error in a change of 2.7% among films, against a bar of 2% and 22% for predicting no change", "least_change_taken_as_resolved": "4%"}, "mean coordination number": {"bar": "missed, with an error in a change of 13% (15% among films), against a bar of 10% and 69% for predicting no change", "least_change_taken_as_resolved": "17%"}}}, "atoms_in_the_cell": {"Ge": 9, "In": 10, "O": 60, "Sn": 8, "Zn": 11}, "density_g_per_cm3": 5.843, "youngs_modulus_gpa": 95.614, "mean_coordination": 4.974, "mean_bond_length_angstrom": 2.001, "formation_energy_ev_per_atom": -1.726, "static_dielectric_constant": 13.18, "refractive_index": 2.021, "bulk_modulus_gpa": 83.836, "shear_modulus_gpa": 36.496, "electronic_dielectric_constant": 3.917, "hse06_gap_between_levels_at_gamma_ev": 2.544, "failures": [], "structure_from_the_learned_potential": {"cubic_cell_side_angstrom": 10.824, "positions_angstrom": {"Ge": [[3.897, 1.103, 9.616], [9.0, 10.682, 0.386], [5.189, 7.595, 2.957], [7.79, 5.262, 7.651], [6.93, 8.234, 7.227], [8.824, 2.303, 8.977], [6.942, 4.566, 3.339], [2.949, 1.073, 3.969], [1.919, 10.323, 6.466]], "In": [[6.161, 0.221, 3.387], [4.317, 5.784, 0.514], [5.347, 3.37, 8.417], [7.731, 8.371, 1.649], [2.18, 7.042, 4.729], [2.826, 3.864, 5.95], [10.765, 7.224, 7.673], [0.978, 10.346, 9.761], [9.974, 6.34, 2.348], [0.084, 4.49, 10.214]], "O": [[2.38, 0.931, 10.522], [5.767, 7.739, 8.472], [2.426, 6.233, 1.35], [8.957, 1.478, 7.373], [8.005, 6.846, 6.719], [7.281, 9.745, 7.999], [0.01, 0.481, 0.973], [5.297, 7.46, 1.241], [9.657, 9.149, 1.296], [8.582, 5.975, 9.074], [5.778, 5.087, 10.052], [8.53, 5.197, 3.87], [9.631, 8.823, 6.721], [1.082, 8.436, 8.93], [1.323, 8.76, 5.818], [4.872, 0.912, 1.97], [6.5, 3.285, 4.393], [9.164, 3.959, 0.445], [0.898, 5.823, 8.867], [1.443, 3.669, 0.693], [8.022, 6.381, 1.36], [8.847, 7.801, 3.655], [8.668, 4.208, 6.517], [10.49, 10.255, 3.862], [2.408, 10.614, 2.657], [3.543, 7.164, 6.371], [8.24, 1.432, 10.377], [7.617, 3.605, 8.887], [7.403, 9.761, 0.192], [1.799, 9.04, 0.585], [2.158, 2.357, 2.919], [3.782, 2.331, 5.053], [3.699, 1.748, 8.028], [7.601, 0.57, 4.799], [6.176, 2.025, 7.003], [0.885, 0.255, 7.694], [0.773, 3.596, 6.199], [3.569, 10.075, 6.954], [0.252, 4.766, 3.195], [1.7, 0.703, 5.217], [4.149, 4.245, 1.9], [3.446, 6.777, 9.698], [0.692, 7.83, 3.269], [8.301, 0.737, 2.014], [10.701, 6.418, 0.422], [4.404, 10.814, 4.553], [9.753, 10.334, 9.596], [4.961, 2.366, 10.247], [9.415, 2.562, 4.655], [3.613, 4.499, 7.749], [6.346, 8.947, 3.08], [3.781, 8.07, 3.798], [6.04, 6.127, 3.671], [10.511, 2.785, 9.007], [10.811, 6.433, 5.627], [6.057, 5.156, 7.345], [6.244, 8.385, 5.646], [4.463, 10.32, 10.103], [2.72, 5.123, 4.291], [6.846, 3.852, 1.701]], "Sn": [[7.696, 2.346, 5.779], [4.347, 6.369, 7.953], [7.645, 5.115, 10.7], [2.192, 4.417, 2.434], [1.584, 7.175, 10.469], [10.183, 4.43, 5.01], [0.649, 9.661, 2.171], [10.292, 8.526, 4.858]], "Zn": [[1.353, 1.838, 1.186], [7.484, 7.025, 4.773], [3.604, 10.403, 1.111], [0.296, 2.055, 7.207], [4.595, 1.025, 6.368], [8.276, 2.49, 1.297], [4.374, 8.921, 5.587], [5.053, 2.687, 1.36], [9.278, 0.859, 3.723], [6.129, 9.561, 9.6], [9.116, 10.351, 7.778]]}}, "structure_relaxed_by_dft": {"cubic_cell_side_angstrom": 10.799, "positions_angstrom": {"Ge": [[3.875, 1.093, 9.587], [8.964, 10.657, 0.389], [5.161, 7.582, 2.944], [7.781, 5.242, 7.634], [6.94, 8.232, 7.207], [8.812, 2.289, 8.962], [6.91, 4.556, 3.316], [2.963, 1.076, 3.946], [1.922, 10.296, 6.454]], "In": [[6.171, 0.238, 3.379], [4.302, 5.772, 0.508], [5.33, 3.366, 8.409], [7.703, 8.35, 1.651], [2.172, 7.018, 4.74], [2.836, 3.846, 5.952], [10.679, 7.192, 7.675], [0.968, 10.324, 9.732], [9.957, 6.334, 2.328], [0.097, 4.482, 10.184]], "O": [[2.352, 0.939, 10.488], [5.786, 7.716, 8.464], [2.417, 6.23, 1.351], [8.948, 1.487, 7.344], [8.012, 6.828, 6.712], [7.257, 9.756, 7.975], [10.786, 0.491, 0.993], [5.292, 7.449, 1.222], [9.635, 9.12, 1.292], [8.583, 5.965, 9.061], [5.76, 5.076, 10.014], [8.497, 5.19, 3.862], [9.591, 8.806, 6.702], [1.051, 8.416, 8.895], [1.319, 8.739, 5.8], [4.826, 0.911, 2.001], [6.494, 3.24, 4.349], [9.162, 3.95, 0.455], [0.902, 5.803, 8.822], [1.468, 3.675, 0.679], [7.996, 6.361, 1.36], [8.815, 7.79, 3.639], [8.654, 4.19, 6.492], [10.471, 10.224, 3.866], [2.402, 10.578, 2.665], [3.558, 7.146, 6.351], [8.209, 1.437, 10.368], [7.609, 3.604, 8.87], [7.374, 9.731, 0.188], [1.8, 9.026, 0.579], [2.146, 2.357, 2.907], [3.798, 2.332, 5.032], [3.681, 1.757, 7.998], [7.595, 0.548, 4.818], [6.167, 2.032, 6.996], [0.873, 0.25, 7.674], [0.777, 3.588, 6.177], [3.568, 10.039, 6.968], [0.251, 4.76, 3.179], [1.714, 0.715, 5.211], [4.154, 4.249, 1.916], [3.444, 6.786, 9.67], [0.691, 7.802, 3.255], [8.247, 0.725, 2.032], [10.669, 6.418, 0.398], [4.414, 10.778, 4.554], [9.725, 10.327, 9.573], [4.953, 2.344, 10.229], [9.396, 2.562, 4.619], [3.598, 4.497, 7.759], [6.316, 8.938, 3.072], [3.747, 8.054, 3.782], [6.004, 6.107, 3.665], [10.5, 2.77, 8.996], [10.769, 6.414, 5.617], [6.046, 5.142, 7.311], [6.239, 8.359, 5.628], [4.435, 10.279, 10.078], [2.709, 5.103, 4.293], [6.826, 3.845, 1.669]], "Sn": [[7.683, 2.338, 5.762], [4.358, 6.358, 7.938], [7.63, 5.091, 10.679], [2.192, 4.412, 2.435], [1.583, 7.165, 10.431], [10.164, 4.418, 4.988], [0.649, 9.636, 2.173], [10.265, 8.491, 4.846]], "Zn": [[1.33, 1.847, 1.178], [7.471, 6.986, 4.761], [3.59, 10.351, 1.116], [0.304, 2.05, 7.182], [4.602, 1.016, 6.351], [8.272, 2.484, 1.319], [4.372, 8.912, 5.565], [5.025, 2.674, 1.364], [9.266, 0.848, 3.726], [6.099, 9.515, 9.579], [9.103, 10.34, 7.749]]}}, "run_times": ["r²SCAN response to a field in our DFT code, 4 runs (98 to 100 atoms): 28 to 29 s each on one H100."]}